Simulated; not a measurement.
{"material": "amorphous SiO₂/largely crystalline HfO₂ with an oxide layer of Na", "family": "dipole layers between amorphous silica and largely crystalline hafnia", "design": {"dopant": "Na", "codopant": null, "share": 50}, "added_cations_1e14_per_cm2": {"Na": 7.26}, "method": "Learned potentials made this structure. NEP89 quenched the two films, and PET-MAD relaxed them, and then, with every mass set to 25 u, melted the middle of the stack at 5000 K, held it at 3200 K for 4.5 ps, cooled it to 1400 K in 9 ps and then to 100 K, and relaxed it. r²SCAN at 500 eV (PAW, Γ point, dipole correction) then relaxed it for up to 12 steps, towards 0.12 eV/Å. Atoms tagged 0 stayed where the potentials put them, and those tagged 2 moved as one body. The undoped stacks' and crystalline oxides' values were calculated beforehand in the DFT code, with the same PAW files. A threshold shift is the vacuum step of a blank, which is the same stack with a layer of HfO₂, less this stack's.", "check_against_measurements": "This method missed its check: for six elements, differences between mean shifts were 0.32 V off, where 0.25 was allowed and predicting no change gives 0.44. That supports a large change's direction, and not its size. The other quantities are unchecked. No measured shift was compared for Na.", "limits": "There is no silicon channel, gate metal or fixed charge, and the layer was put at the interface by hand. The potentials have no explicit long-range electrostatics. PET-MAD's energies favour large dipoles more than r²SCAN's do, so it probably exaggerates differences between layers. The slab's free faces can set its gap. The melt's height is fixed by an assumed volume for each oxide, which the added thickness mostly repeats.", "note": "This is one small glass. Its step scatters from glass to glass by 0.6 to 1.2 V, depending on the layer, so only the mean of many is a prediction. A state's shares are as the DFT code divides it among the atoms, and another division would give other shares.", "zero_of_the_shifts": "The blank only adds HfO₂ to HfO₂, which should shift nothing, yet its vacuum step lies 0.26 ± 0.05 V from that of the stack with no layer, for an unknown cause. So the zero of these shifts is unsure by about that much, and those from the blank were mostly more negative than the measured ones.", "threshold_shift_of_all_cells_V": {"mean": -1.595, "standard_error": 0.097, "cells": 127, "mean_from_the_stack_with_no_layer": -1.33}, "r2SCAN": {"vacuum_step_hafnia_less_silica_eV": -1.493, "slab_gap_eV": 3.778, "highest_filled_state_shares": {"O": 0.94, "Si": 0.05, "Hf": 0.0, "Na": 0.01}, "lowest_empty_state_shares": {"O": 0.41, "Si": 0.0, "Hf": 0.59, "Na": 0.0}, "threshold_shift_V": -0.892, "largest_force_left_eV_per_angstrom": 0.109, "dopants": {"Na": {"effective_coordination_number": 3.99, "oxygen_bond_angstrom": 2.353, "share_of_its_oxygens_on_Si": 0.67, "share_of_its_oxygens_on_Hf": 0.59}}, "Si_O_Si_bridges": 42, "oxygens_on_one_Si": 13, "O_O_bonds": 0}, "structure_from_the_learned_potentials": {"cell_angstrom": [10.5, 10.5, 28.0], "elements": "O Si Si Si O O O Si O O O Si Si O Si O Si Si Si O Si O O Si O O O Si Si O O O O O Si O O Si O O Si O O O O Si O O Si O O O O Si O Si O O O Si Si O O Si O O O O O O O O Hf O O Hf O O O O Hf O O Hf Hf O Hf O O O Hf O Hf O O O O O Hf O Hf O O O Hf O O Hf O O Hf Hf O O Hf O O O O Hf Hf O O O O Hf O Hf O O Hf O O O Hf O O O Hf O Hf O O Hf Na Na O Na Na O Na Na O Na Na O", "tags": "111000111110010001101110010110011100010110000011001010110000011100100001212122111212211222111112212121112212111121222211221111222212112222221121111111111111", "positions_angstrom": [[4.422, 2.151, 12.016], [4.459, 3.703, 11.504], [6.407, 7.353, 9.139], [1.159, 3.825, 5.959], [6.919, 7.622, 5.975], [6.469, 1.469, 6.196], [10.236, 4.149, 9.9], [9.007, 3.489, 10.808], [1.021, 1.526, 13.174], [9.379, 0.594, 10.194], [2.948, 5.05, 15.279], [8.874, 3.632, 6.284], [10.361, 4.846, 8.46], [5.653, 0.036, 13.341], [3.841, 4.795, 5.763], [1.033, 4.197, 7.546], [7.846, 0.888, 6.874], [7.574, 1.092, 10.035], [4.836, 9.946, 9.789], [4.77, 3.497, 5.364], [6.991, 5.553, 11.58], [1.052, 0.303, 10.879], [2.55, 2.291, 15.003], [8.081, 8.376, 6.859], [1.217, 0.791, 8.196], [8.432, 4.739, 11.672], [1.856, 8.238, 7.377], [8.132, 3.548, 15.294], [0.277, 0.071, 9.412], [8.982, 2.022, 6.578], [10.392, 9.069, 8.828], [5.884, 0.646, 9.809], [3.447, 4.51, 12.51], [6.939, 6.185, 10.078], [2.26, 1.358, 7.093], [3.602, 4.779, 7.362], [3.718, 9.927, 8.586], [10.416, 0.954, 11.962], [2.317, 4.683, 5.171], [7.858, 2.749, 9.978], [4.419, 0.574, 12.428], [7.567, 8.204, 8.418], [1.594, 2.268, 5.944], [10.159, 4.002, 5.333], [4.715, 6.122, 5.441], [6.066, 3.047, 6.247], [7.436, 0.912, 11.683], [5.474, 8.424, 9.934], [0.318, 7.854, 7.852], [0.245, 6.421, 8.626], [1.591, 10.325, 15.36], [8.157, 9.908, 6.317], [3.278, 0.221, 13.514], [4.162, 3.597, 8.304], [9.892, 2.522, 11.75], [2.686, 5.51, 13.678], [7.372, 3.883, 5.723], [3.384, 2.216, 7.905], [7.768, 0.681, 8.459], [3.17, 9.232, 7.21], [5.41, 7.195, 6.451], [3.969, 3.826, 9.929], [5.908, 4.326, 11.663], [2.049, 0.912, 14.29], [5.585, 6.609, 7.966], [2.811, 0.039, 6.317], [4.062, 10.069, 11.219], [9.612, 7.793, 6.731], [8.996, 4.578, 7.607], [4.389, 8.449, 6.519], [5.712, 3.369, 7.819], [3.037, 7.034, 13.507], [4.263, 0.026, 22.401], [1.325, 7.202, 17.216], [5.736, 0.027, 21.016], [4.98, 10.381, 18.966], [2.971, 8.784, 22.773], [8.256, 7.026, 20.822], [0.158, 2.215, 16.512], [0.14, 8.897, 19.193], [10.366, 3.359, 18.166], [8.259, 3.526, 20.823], [6.599, 8.812, 19.186], [4.264, 3.527, 22.403], [6.848, 5.28, 21.307], [7.67, 9.52, 15.091], [2.353, 5.465, 17.284], [5.731, 7.028, 21.014], [0.164, 1.776, 22.824], [0.164, 8.778, 22.826], [7.606, 0.465, 13.592], [8.663, 10.387, 17.561], [0.866, 3.533, 15.071], [6.386, 1.557, 19.294], [6.594, 5.483, 19.135], [3.01, 0.028, 20.815], [5.411, 8.776, 22.829], [4.015, 8.707, 18.535], [9.515, 3.526, 22.404], [7.303, 4.939, 15.371], [1.597, 5.281, 21.302], [0.821, 1.65, 19.165], [0.524, 4.712, 16.604], [8.403, 3.493, 16.942], [1.601, 1.779, 21.3], [0.48, 7.03, 21.011], [8.772, 7.349, 17.331], [6.851, 1.777, 21.309], [5.977, 0.028, 17.152], [2.658, 3.483, 17.712], [7.406, 8.9, 16.974], [10.452, 6.956, 18.618], [5.735, 3.528, 21.017], [1.272, 5.354, 19.131], [1.6, 8.779, 21.299], [0.484, 0.028, 21.01], [0.162, 5.278, 22.826], [5.409, 5.278, 22.829], [6.863, 6.646, 12.686], [4.311, 3.332, 18.745], [9.513, 7.028, 22.403], [8.262, 0.021, 20.823], [9.29, 5.185, 18.583], [8.874, 2.059, 18.804], [6.19, 7.176, 17.083], [7.26, 1.776, 17.565], [3.008, 3.529, 20.819], [9.518, 0.025, 22.403], [8.222, 5.28, 22.777], [8.224, 1.779, 22.778], [9.818, 0.276, 19.205], [2.968, 5.283, 22.773], [9.442, 3.667, 14.397], [5.726, 3.159, 17.339], [6.849, 8.777, 21.307], [3.004, 7.037, 20.817], [0.483, 3.53, 21.011], [2.972, 1.78, 22.772], [4.26, 7.029, 22.402], [5.412, 1.777, 22.829], [5.191, 7.121, 18.843], [3.82, 1.412, 18.666], [8.222, 8.777, 22.779], [7.66, 5.551, 17.448], [4.631, 3.476, 15.333], [1.765, 8.14, 15.092], [4.058, 5.524, 18.392], [1.371, 3.712, 11.608], [4.627, 10.032, 15.331], [9.516, 0.082, 13.024], [9.944, 0.147, 15.619], [2.112, 1.242, 17.242], [1.149, 4.957, 13.524], [8.798, 5.93, 13.728], [4.914, 7.851, 12.46], [7.431, 2.063, 15.008]]}, "structure_after_r2SCAN": {"cell_angstrom": [10.5, 10.5, 28.0], "elements": "O Si Si Si O O O Si O O O Si Si O Si O Si Si Si O Si O O Si O O O Si Si O O O O O Si O O Si O O Si O O O O Si O O Si O O O O Si O Si O O O Si Si O O Si O O O O O O O O Hf O O Hf O O O O Hf O O Hf Hf O Hf O O O Hf O Hf O O O O O Hf O Hf O O O Hf O O Hf O O Hf Hf O O Hf O O O O Hf Hf O O O O Hf O Hf O O Hf O O O Hf O O O Hf O Hf O O Hf Na Na O Na Na O Na Na O Na Na O", "tags": "111000111110010001101110010110011100010110000011001010110000011100100001212122111212211222111112212121112212111121222211221111222212112222221121111111111111", "positions_angstrom": [[4.508, 2.102, 12.006], [4.538, 3.647, 11.473], [6.42, 7.337, 9.134], [1.159, 3.825, 5.959], [6.919, 7.622, 5.975], [6.469, 1.469, 6.196], [10.273, 4.149, 9.891], [9.048, 3.491, 10.797], [1.02, 1.485, 13.158], [9.399, 0.596, 10.165], [3.03, 5.034, 15.09], [8.874, 3.632, 6.284], [10.361, 4.846, 8.46], [5.684, -0.139, 13.214], [3.841, 4.795, 5.763], [1.033, 4.197, 7.546], [7.846, 0.888, 6.874], [7.597, 1.124, 10.012], [4.855, 9.931, 9.759], [4.77, 3.497, 5.364], [7.023, 5.532, 11.553], [1.077, 0.285, 10.85], [2.626, 2.254, 14.87], [8.081, 8.376, 6.859], [1.217, 0.791, 8.196], [8.479, 4.748, 11.647], [1.856, 8.238, 7.377], [8.162, 3.488, 15.052], [0.288, 0.064, 9.397], [8.982, 2.022, 6.578], [10.392, 9.069, 8.828], [5.903, 0.631, 9.814], [3.525, 4.468, 12.439], [6.956, 6.154, 10.048], [2.26, 1.358, 7.093], [3.602, 4.779, 7.362], [3.718, 9.927, 8.586], [10.433, 0.933, 11.911], [2.317, 4.683, 5.171], [7.907, 2.771, 9.934], [4.464, 0.509, 12.362], [7.567, 8.204, 8.418], [1.594, 2.268, 5.944], [10.159, 4.002, 5.333], [4.715, 6.122, 5.441], [6.066, 3.047, 6.247], [7.463, 0.978, 11.648], [5.493, 8.413, 9.927], [0.318, 7.854, 7.852], [0.245, 6.421, 8.626], [1.668, 10.254, 15.274], [8.157, 9.908, 6.317], [3.314, 0.163, 13.428], [4.162, 3.597, 8.304], [9.956, 2.508, 11.698], [2.725, 5.496, 13.523], [7.372, 3.883, 5.723], [3.384, 2.216, 7.905], [7.768, 0.681, 8.459], [3.17, 9.232, 7.21], [5.41, 7.195, 6.451], [3.991, 3.796, 9.922], [5.988, 4.265, 11.63], [2.11, 0.86, 14.219], [5.585, 6.609, 7.966], [2.811, 0.039, 6.317], [4.027, 10.055, 11.146], [9.612, 7.793, 6.731], [8.996, 4.578, 7.607], [4.389, 8.449, 6.519], [5.712, 3.369, 7.819], [3.043, 7.025, 13.324], [4.306, -0.039, 22.104], [1.339, 7.127, 16.934], [5.778, -0.038, 20.719], [5.036, 10.33, 18.662], [3.013, 8.719, 22.476], [8.298, 6.96, 20.524], [0.19, 2.128, 16.264], [0.192, 8.828, 18.908], [10.412, 3.296, 17.908], [8.302, 3.461, 20.526], [6.644, 8.742, 18.906], [4.306, 3.462, 22.106], [6.89, 5.214, 21.01], [7.766, 9.35, 14.861], [2.386, 5.405, 17.043], [5.773, 6.963, 20.716], [0.207, 1.711, 22.527], [0.206, 8.713, 22.529], [7.618, 0.363, 13.487], [8.699, 10.307, 17.298], [0.891, 3.441, 14.827], [6.447, 1.471, 19.005], [6.626, 5.411, 18.865], [3.053, -0.037, 20.518], [5.454, 8.71, 22.532], [4.082, 8.65, 18.195], [9.558, 3.461, 22.107], [7.304, 4.855, 15.117], [1.64, 5.216, 21.005], [0.877, 1.588, 18.899], [0.567, 4.631, 16.354], [8.452, 3.438, 16.687], [1.643, 1.714, 21.003], [0.522, 6.965, 20.714], [8.815, 7.263, 17.058], [6.893, 1.712, 21.012], [6.024, -0.045, 16.851], [2.696, 3.432, 17.481], [7.458, 8.801, 16.727], [10.481, 6.886, 18.34], [5.778, 3.463, 20.72], [1.303, 5.3, 18.867], [1.642, 8.714, 21.002], [0.527, -0.036, 20.713], [0.204, 5.213, 22.529], [5.451, 5.213, 22.532], [6.872, 6.64, 12.639], [4.365, 3.286, 18.48], [9.556, 6.962, 22.106], [8.304, -0.044, 20.526], [9.321, 5.112, 18.318], [8.924, 1.979, 18.524], [6.226, 7.096, 16.812], [7.313, 1.701, 17.278], [3.051, 3.464, 20.522], [9.561, -0.04, 22.106], [8.264, 5.214, 22.48], [8.267, 1.714, 22.481], [9.873, 0.212, 18.912], [3.011, 5.218, 22.476], [9.471, 3.621, 14.171], [5.781, 3.105, 17.079], [6.891, 8.712, 21.01], [3.046, 6.972, 20.52], [0.525, 3.464, 20.714], [3.014, 1.715, 22.475], [4.303, 6.964, 22.105], [5.454, 1.712, 22.532], [5.235, 7.06, 18.56], [3.885, 1.364, 18.414], [8.264, 8.712, 22.482], [7.694, 5.467, 17.186], [4.694, 3.458, 15.071], [1.69, 8.077, 14.844], [4.098, 5.469, 18.138], [1.475, 3.678, 11.413], [4.56, 9.675, 15.179], [9.539, 0.015, 12.93], [10.006, 0.061, 15.389], [2.172, 1.201, 17.043], [1.201, 4.925, 13.335], [8.875, 5.98, 13.626], [4.942, 7.823, 12.344], [7.484, 1.97, 14.833]]}, "run_times": ["melt and quench of 2 cells with the learned potential PET-MAD, 64 runs (156 atoms): 2,113 to 5,849 s each on 4 vCPUs (AMD EPYC, Intel Xeon).", "r²SCAN relaxation, 127 runs (156 atoms): 108 to 734 s each on 16 vCPUs (AMD EPYC, Intel Xeon).", "HSE06 single point, 4 runs (156 atoms): 373 to 751 s each on 16 vCPUs (AMD EPYC, Intel Xeon)."]}